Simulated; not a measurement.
{"material": "amorphous Si₅₂B₂₅Zr₂₃ oxide", "nominal_atomic_percent": {"B": 8.7, "O": 65.22, "Si": 18.09, "Zr": 8.0}, "how_its_cells_were_made": "The learned potential PET-MAD-S 1.6 cooled 6 melts of about 100 atoms (starting temperature 4300 to 4500 K) at 120 K/ps, with its pressure corrected to DFT's, to 45% of their starting temperature, and then to 300 K in a few ps. VASP, in r²SCAN+rVV10 without spin, then relaxed each glass's atoms and volume at 0 K. Springs kept the hot anions from pairing. So fast a quench leaves more disorder than a real glass has, and the composition may really crystallise or unmix.", "cell": "Number 1 of 6. One cell's values scatter about the glass's.", "atoms_in_the_cell": {"B": 8, "O": 64, "Si": 18, "Zr": 8}, "structure": {"method": "A learned potential's quench, last relaxed in r²SCAN+rVV10 by our DFT code.", "cubic_cell_side_angstrom": 10.978, "positions_angstrom": {"B": [[2.65, 3.48, 7.31], [8.82, 4.7, 4.08], [3.94, 1.77, 9.91], [5.13, 3.85, 7.28], [6.88, 9.68, 3.34], [2.23, 3.9, 4.75], [7.79, 7.73, 1.92], [1.73, 2.88, 9.67]], "O": [[10.72, 2.89, 1.89], [6.69, 7.22, 6.91], [8.58, 7.51, 8.59], [8.97, 3.35, 3.85], [1.55, 10.72, 3.11], [6.27, 8.89, 4.3], [2.47, 9.11, 9.75], [8.1, 10.4, 3.55], [5.73, 10.85, 3.01], [7.2, 1.32, 7.89], [3.88, 3.45, 7.81], [10.04, 9.72, 8.75], [1.6, 2.93, 8.2], [8.87, 7.59, 2.7], [8.27, 9.12, 10.6], [3.78, 1.11, 4.5], [2.24, 3.96, 6.13], [6.13, 4.03, 8.16], [4.51, 9.38, 0.93], [1.86, 10.94, 0.58], [7.26, 6.99, 0.94], [5.19, 2.24, 10.1], [10.39, 9.59, 4.59], [3.56, 8.6, 3.86], [2.96, 6.61, 2.17], [10.48, 3.64, 6.9], [6.88, 9.86, 6.94], [10.74, 5.52, 8.77], [4.33, 1.19, 1.38], [6.51, 10.92, 0.47], [3.0, 4.78, 4.02], [1.01, 1.31, 6.29], [7.08, 9.01, 2.04], [8.88, 3.69, 9.05], [10.69, 5.25, 0.52], [1.54, 2.97, 4.08], [7.11, 3.26, 0.33], [5.04, 6.58, 4.45], [4.73, 7.01, 10.77], [6.24, 0.94, 5.41], [9.14, 7.7, 5.99], [10.45, 10.06, 1.52], [3.62, 0.5, 9.57], [5.73, 2.57, 3.34], [9.85, 5.51, 4.28], [1.77, 6.3, 10.31], [1.01, 0.38, 9.25], [8.49, 1.52, 1.96], [1.15, 7.36, 4.02], [5.24, 3.97, 5.94], [1.96, 4.22, 1.53], [1.78, 8.63, 1.75], [10.23, 1.09, 3.85], [9.44, 0.67, 10.44], [10.48, 7.64, 10.36], [4.59, 4.56, 2.05], [2.92, 2.67, 10.21], [8.74, 0.38, 5.91], [5.71, 8.7, 8.92], [4.65, 8.57, 6.3], [8.62, 5.4, 7.08], [0.66, 3.17, 10.4], [10.11, 1.41, 8.09], [7.49, 5.11, 4.07]], "Si": [[0.48, 3.89, 0.9], [0.2, 2.25, 7.27], [1.05, 10.14, 1.71], [2.34, 7.85, 3.12], [9.35, 8.5, 9.57], [9.66, 4.57, 7.98], [5.35, 1.16, 4.1], [9.37, 10.79, 4.52], [5.16, 10.8, 1.37], [0.16, 6.17, 10.2], [8.27, 6.97, 7.09], [4.89, 8.15, 4.74], [5.94, 8.61, 7.34], [7.26, 0.4, 6.58], [3.06, 5.0, 2.39], [10.35, 0.26, 9.19], [9.58, 2.26, 2.86], [2.26, 10.67, 10.01]], "Zr": [[2.99, 7.69, 0.06], [10.09, 7.54, 4.27], [7.16, 2.77, 9.28], [1.79, 1.07, 4.48], [5.62, 4.73, 4.19], [5.49, 2.88, 1.17], [6.16, 8.42, 10.87], [8.58, 10.74, 1.04]]}}, "density": {"method": "The volume that VASP's r²SCAN+rVV10 gave after the learned potential's quench.", "known_error": "It was 4% from the measured density (root mean square) in 45 oxide glasses and dense films.", "g_per_cm3": 2.94}, "thermal_conductivity": {"method": "Calculated by the harmonic theory of Allen and Feldman, in r²SCAN+rVV10 without spin, by our plane-wave PAW DFT code. That relaxed the cell's atoms again at its volume, to 0.003 eV/Å, and found its force constants by perturbation theory, at 500 eV and Γ. They were interpolated to 4×4×4 wavevectors, with the long-ranged forces of the Born charges. A mode's diffusivity sums its couplings to the others by the heat flux, and we gave that sum's delta function a Gaussian's standard deviation of 1.5 meV, which is four spacings of the lower half of the modes. The modes have Bose–Einstein statistics, and the structure is frozen at every temperature. Anharmonicity, the long free paths of sound waves, any electrons' heat and a film's interfaces are left out.", "known_error": "It usually reads low, and it failed its check on films. For about 55 bulk oxide glasses at room temperature, it gave a median 0.8 of the measured value, and 0.65 to 1.1 for eight in ten. About a quarter of those were measured as diffusivities, which we multiplied by our own heat capacities. For 19 oxide and nitride films the median was 0.8 too, but that range was 0.5 to 1.6, and it predicted the changes between one laboratory's films no better than assuming none. In–Zn and In–Ga–Zn oxides read 0.45 to 0.75, and no oxide of Hf or Zr could be checked. Other temperatures are nearly unchecked, and the cold values can be much lower still, as Si₃N₄'s was at 100 K.", "at_300_k_w_per_m_k": 0.679, "along_x_y_and_z_at_300_k_w_per_m_k": [0.655, 0.676, 0.705], "by_temperature_w_per_m_k": {"100 K": 0.362, "150 K": 0.484, "200 K": 0.568, "250 K": 0.63, "300 K": 0.679, "400 K": 0.748, "500 K": 0.793, "600 K": 0.824}}, "dielectric_response": {"method": "Perturbation theory in r²SCAN+rVV10 by our DFT code, on a shifted 2×2×2 mesh, with the ions' part from the harmonic modes at Γ. One soft mode can dominate that part in a cell.", "known_error": "These weren't themselves checked against measurements. In 356 oxide cells both constants were a median 2% above those of a method in VASP, whose static constant erred by about 25% against measured oxides. That one was 1.6 to 1.8 times too high for five of nine films with much La or Zr, and only 0.4 to 0.6 of the four highest measured constants, those of Nb₂O₅, SrTa₂O₆, LaLuO₃ and a bismuth borate.", "electronic_dielectric_constant": 2.69, "static_dielectric_constant": 6.72, "mean_born_charges_e": {"B": 2.47, "O": -1.84, "Si": 3.44, "Zr": 4.51}}, "run_times": ["r²SCAN+rVV10 relaxation, perturbation theory with a field and Allen–Feldman sums in our DFT code (98 atoms): 501 s on 16 vCPUs (AMD EPYC)."]}